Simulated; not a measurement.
{"formula": "NaBa2ReO6", "space_group": "Fm-3m", "property": "surface energy and band edges", "of": {"face": "(1 0 0)", "terminations": ["NaReO4, with O at 1.88 Å beneath it as cut", "O, with 2 Ba at 0.20 Å beneath it as cut"]}, "method": {"name": "r²SCAN on a slab, with HSE06 for the band edges that are marked so", "program": "dft", "known_error": "In our tests on ten faces, ionisation energies were on average 0.4 eV off in HSE06 and 0.8 in r²SCAN, and up to 1.1 and 1.7 too low (MgO), and seven faces' affinities 0.3 and 0.4 eV off on average, and up to 0.9 and 1.2; the surface energy is untested."}, "notes": ["The band edges are the crystal's own, and leave out the face's states in the gap, which either side may hold.", "The cut breaks 23.2 Ba–O (2.94 Å), 2.9 Na–O (2.27 Å) and 2.9 Re–O (1.88 Å) bonds per nm², for the two new faces together.", "The slab's two sides differ, so its energy and stress are their means, and any pair of numbers is in the order of the terminations.", "The slab is bare and stoichiometric. A learned potential (PET-OMat) chose its cut and starting positions, from which r²SCAN relaxed it, with its middle held. A reconstruction may have been missed.", "The values leave out spin–orbit coupling.", "The remaining notes are on the crystal's structure and ground state.", "The gap in r²SCAN is typically 20 to 30% too narrow, by our tests."], "caution": "Some of these results are doubtful; see the notes after them.", "structure": {"cell": {"a": 8.296}, "sites": [["Na", "4a", 0, 0, 0], ["Ba", "8c", 0.25, 0.25, 0.25], ["Re", "4b", 0.5, 0.5, 0.5], ["O", "24e", 0.274, 0, 0]], "relaxed_in": "r²SCAN", "starting_structure": "a measured one from the Crystallography Open Database", "slab": {"atoms": 50, "thickness_A": 20.7, "surface_cell": {"a": 5.87, "b": 5.87, "gamma": 90.0}}}, "values": {"mean_surface_energy_J_per_m2": 0.96, "ionisation_energy_eV": [6.94, 5.03], "electron_affinity_eV": [4.59, 2.67], "ionisation_energy_hse06_eV": [7.7, 5.75], "electron_affinity_hse06_eV": [4.39, 2.44], "filled_surface_states_above_valence_top_eV": 1.23, "mean_tensile_surface_stress_averaged_over_directions_N_per_m": 0.2, "outer_atoms_move_out_from_slab_middle_A": [{"Na": 0.26, "Re": -0.06, "O": {"least": -0.31, "greatest": 1.35}}, {"O": 0.12}]}, "ground_state": {"method": "r²SCAN", "program": "dft", "energy_above_hull_meV_per_atom": 0, "magnetic_order": "none"}, "notes_on_the_results": {"notes": ["Relaxing moves O atoms by up to 1.7 Å, so the values are of a face that has rearranged, and may no longer end as it was cut.", "Another cut of this face gives 0.94 J/m²."]}, "run_times": {"this_property": ["The learned potential PET-OMat, first guess at the structure, which DFT may not use (10 atoms): 7 s on 4 vCPUs (AMD EPYC).", "The learned potential PET-OMat, screening and relaxations of candidate slabs, 3 runs (at most 128 atoms): from 86 s (1 face) to 5.2 min (7 faces) on 16 vCPUs (Intel Xeon), summing to 8.9 min.", "r²SCAN relaxation in a fixed cell, 8 runs (cell with vacuum): from 14 s (60 atoms, 6 k-points, 7 steps) to 48 s (100 atoms, 4 k-points, 6 steps) on 16 vCPUs, summing to 3.9 min.", "r²SCAN single point, 9 runs: from 13 s (10 atoms, 96 k-points) to 79 s (50 atoms, 16 k-points, cell with vacuum) on 4 vCPUs (Intel Xeon), summing to 6.6 min.", "r²SCAN single point, 8 runs (cell with vacuum): from 10 s (60 atoms, 9 k-points) to 45 s (100 atoms, 9 k-points) on 16 vCPUs, summing to 3.3 min.", "r²SCAN single point with band energies, 4 runs (cell with vacuum): from 26 s (60 atoms, 12 k-points, bands at 22 k-points) to 2.7 min (100 atoms, 8 k-points, bands at 18 k-points) on 16 vCPUs, summing to 6.6 min.", "r²SCAN single point with band energies (10 atoms, 4×4×4 k-mesh, bands at 1 k-point): 7 s on 4 vCPUs (Intel Xeon).", "HSE06 single point (10 atoms, 4×4×4 k-mesh): 9 s on 16 vCPUs (AMD EPYC).", "HSE06 single point, 4 runs (cell with vacuum): from 40 s (30 atoms, 9 k-points) to 95 s (60 atoms, 4 k-points) on 16 vCPUs, summing to 4.1 min.", "Together these used 7.7 vCPU-hours.", "These runs were for 4 cuts of its faces together."]}}